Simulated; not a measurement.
{"material": "amorphous SiO₂/largely crystalline HfO₂ with an oxide layer of 75% B and 25% Sn", "family": "dipole layers between amorphous silica and largely crystalline hafnia", "design": {"dopant": "Sn", "codopant": "B", "share": 75}, "added_cations_1e14_per_cm2": {"B": 5.44, "Sn": 1.81}, "method": "Learned potentials made this structure. NEP89 quenched the two films, and PET-MAD relaxed them, and then, with every mass set to 25 u, melted the middle of the stack at 5000 K, held it at 3200 K for 4.5 ps, cooled it to 1400 K in 9 ps and then to 100 K, and relaxed it. r²SCAN at 500 eV (PAW, Γ point, dipole correction) then relaxed it for up to 12 steps, towards 0.12 eV/Å. Atoms tagged 0 stayed where the potentials put them, and those tagged 2 moved as one body. The undoped stacks' and crystalline oxides' values were calculated beforehand in the DFT code, with the same PAW files. A threshold shift is the vacuum step of a blank, which is the same stack with a layer of HfO₂, less this stack's.", "check_against_measurements": "This method missed its check: for six elements, differences between mean shifts were 0.32 V off, where 0.25 was allowed and predicting no change gives 0.44. That supports a large change's direction, and not its size. The other quantities are unchecked. No measured shift was compared for B. No measured shift was compared for Sn.", "limits": "There is no silicon channel, gate metal or fixed charge, and the layer was put at the interface by hand. The potentials have no explicit long-range electrostatics. PET-MAD's energies favour large dipoles more than r²SCAN's do, so it probably exaggerates differences between layers. The slab's free faces can set its gap. The melt's height is fixed by an assumed volume for each oxide, which the added thickness mostly repeats.", "note": "This is one small glass. Its step scatters from glass to glass by 0.6 to 1.2 V, depending on the layer, so only the mean of many is a prediction. A state's shares are as the DFT code divides it among the atoms, and another division would give other shares.", "zero_of_the_shifts": "The blank only adds HfO₂ to HfO₂, which should shift nothing, yet its vacuum step lies 0.26 ± 0.05 V from that of the stack with no layer, for an unknown cause. So the zero of these shifts is unsure by about that much, and those from the blank were mostly more negative than the measured ones. This layer's mean shift is negative from the blank and positive from the stack with no layer, so the calculation doesn't show which way it moves a threshold.", "threshold_shift_of_all_cells_V": {"mean": -0.013, "standard_error": 0.08, "cells": 111, "mean_from_the_stack_with_no_layer": 0.24}, "r2SCAN": {"vacuum_step_hafnia_less_silica_eV": -1.876, "slab_gap_eV": 4.254, "highest_filled_state_shares": {"Si": 0.04, "O": 0.96, "Hf": 0.0, "Sn": 0.0, "B": 0.0}, "lowest_empty_state_shares": {"Si": 0.0, "O": 0.52, "Hf": 0.27, "Sn": 0.19, "B": 0.01}, "threshold_shift_V": 0.098, "largest_force_left_eV_per_angstrom": 0.107, "dopants": {"B": {"effective_coordination_number": 3.1, "oxygen_bond_angstrom": 1.385, "share_of_its_oxygens_on_Si": 0.22, "share_of_its_oxygens_on_Hf": 0.72}, "Sn": {"effective_coordination_number": 4.84, "oxygen_bond_angstrom": 2.005, "share_of_its_oxygens_on_Si": 0.2, "share_of_its_oxygens_on_Hf": 0.8}}, "Si_O_Si_bridges": 43, "oxygens_on_one_Si": 10, "O_O_bonds": 0}, "structure_from_the_learned_potentials": {"cell_angstrom": [10.5, 10.5, 29.0], "elements": "Si O O Si O O O O O O O O O O Si O O O O Si O Si O Si O O O Si O O Si O Si Si O O O O O Si O O Si Si Si Si Si O O O O O O Si Si O O O Si Si Si Si O O O O O O Si Si O O O O O Hf O O Hf Hf O O O Hf Hf O Hf O Hf O O Hf O O O O O O O O O O Hf Hf O Hf O Hf Hf Hf O O Hf O O O O O O O O Hf O O O O O O Hf O O Hf O Hf Hf O Hf O Hf Hf Hf O O O Sn O O O O B O O O O O O Sn B B O O O B B B", "tags": "011000001100101101111111010100100110011011101011111001101100001100000110122221121212221222111222221221211121111121112211121121211222111122212122111111111111111111111", "positions_angstrom": [[5.218, 5.362, 8.038], [1.953, 6.259, 10.919], [8.539, 4.817, 12.785], [4.324, 3.213, 6.149], [1.137, 1.319, 5.965], [6.629, 0.207, 6.168], [0.399, 10.289, 8.119], [4.559, 6.758, 7.479], [0.465, 4.26, 9.572], [1.523, 3.015, 13.011], [2.836, 3.386, 5.507], [2.194, 7.564, 6.695], [0.904, 8.538, 10.095], [7.838, 1.337, 8.285], [1.0, 2.771, 9.267], [9.94, 6.538, 9.946], [4.456, 1.588, 6.278], [9.073, 9.76, 9.569], [6.512, 8.745, 14.778], [7.21, 1.965, 12.005], [5.288, 5.571, 9.606], [4.651, 9.532, 9.438], [4.132, 10.22, 10.783], [7.632, 4.794, 11.434], [0.028, 6.51, 5.547], [8.53, 8.591, 16.084], [10.154, 7.907, 7.7], [0.618, 7.142, 10.872], [5.563, 3.87, 5.273], [4.366, 4.037, 7.572], [2.649, 2.785, 11.861], [4.326, 9.26, 6.326], [7.028, 4.199, 5.975], [9.659, 5.125, 9.212], [0.044, 7.373, 12.331], [3.38, 8.829, 8.691], [7.637, 2.713, 6.183], [5.645, 8.273, 9.919], [3.559, 1.593, 12.461], [1.472, 2.885, 6.244], [4.373, 6.73, 11.731], [8.547, 8.174, 13.768], [5.146, 9.581, 14.865], [0.607, 7.782, 6.377], [3.098, 5.764, 11.942], [0.201, 0.11, 6.498], [10.157, 7.934, 13.767], [6.927, 6.273, 11.362], [6.026, 0.889, 12.128], [6.673, 3.463, 11.575], [4.45, 9.662, 13.377], [1.792, 2.91, 7.835], [9.182, 0.542, 6.186], [5.577, 6.799, 10.646], [8.85, 0.908, 9.502], [9.522, 5.233, 7.596], [8.21, 1.364, 10.895], [2.043, 2.35, 10.427], [10.381, 8.952, 8.932], [7.81, 1.194, 6.683], [5.103, 0.162, 6.719], [3.623, 8.076, 7.266], [10.189, 1.832, 9.318], [8.37, 4.54, 9.99], [5.194, 0.178, 8.327], [0.514, 9.245, 5.662], [6.644, 5.122, 7.27], [0.252, 3.848, 5.771], [9.777, 5.136, 6.009], [4.535, 0.326, 12.226], [3.441, 4.2, 11.695], [8.309, 4.967, 5.287], [10.204, 2.003, 19.612], [5.46, 8.512, 21.902], [5.462, 5.793, 21.718], [1.964, 7.047, 23.299], [1.963, 5.794, 21.718], [3.985, 9.662, 19.789], [1.952, 5.566, 19.403], [5.458, 1.792, 23.291], [0.223, 4.731, 20.088], [3.708, 0.499, 23.656], [7.259, 4.787, 20.044], [7.209, 9.63, 22.188], [0.211, 4.384, 22.205], [1.958, 3.267, 21.909], [3.104, 0.308, 16.562], [7.207, 2.939, 23.725], [8.957, 1.792, 23.294], [8.96, 3.27, 21.913], [2.084, 9.035, 17.342], [10.377, 5.488, 16.173], [7.134, 9.98, 20.109], [7.209, 8.194, 23.722], [1.954, 0.543, 21.704], [8.964, 5.798, 21.724], [8.957, 0.545, 21.705], [1.962, 8.514, 21.901], [3.701, 2.077, 19.878], [0.208, 2.938, 23.727], [5.458, 0.541, 21.704], [1.837, 4.802, 15.5], [3.71, 4.382, 22.198], [1.562, 1.418, 19.726], [2.962, 2.447, 16.006], [5.403, 0.597, 19.634], [3.712, 8.195, 23.72], [3.589, 4.223, 16.739], [6.435, 1.546, 16.693], [1.214, 2.497, 14.837], [8.868, 5.034, 17.684], [6.537, 5.556, 17.426], [5.461, 7.046, 23.3], [3.794, 4.566, 20.108], [2.477, 5.931, 13.442], [1.822, 0.931, 17.923], [7.207, 0.497, 23.66], [3.714, 5.75, 23.673], [0.353, 9.959, 19.992], [8.198, 5.519, 15.588], [4.793, 0.719, 17.727], [3.711, 9.63, 22.184], [7.159, 1.544, 18.688], [0.077, 6.912, 14.925], [7.211, 5.75, 23.678], [4.089, 5.099, 15.021], [8.961, 8.516, 21.91], [2.179, 7.587, 19.481], [8.814, 0.577, 19.509], [5.461, 3.266, 21.906], [0.218, 5.751, 23.681], [1.957, 1.792, 23.292], [5.416, 7.421, 19.115], [5.544, 5.51, 19.196], [0.515, 8.498, 18.566], [10.044, 3.618, 15.322], [0.212, 9.632, 22.186], [0.206, 0.497, 23.661], [8.963, 7.049, 23.306], [3.755, 8.136, 18.282], [7.21, 4.384, 22.203], [2.38, 3.612, 18.53], [3.708, 2.94, 23.722], [0.215, 8.195, 23.72], [8.179, 3.748, 14.434], [0.793, 6.211, 17.802], [7.898, 0.342, 16.313], [7.927, 2.076, 13.439], [6.846, 3.218, 15.817], [8.606, 9.785, 16.742], [9.483, 7.489, 19.297], [0.5, 9.278, 14.013], [5.231, 0.656, 15.279], [10.346, 1.027, 14.604], [3.578, 5.996, 17.914], [9.418, 9.887, 17.861], [9.013, 5.646, 19.619], [2.828, 5.334, 14.595], [0.723, 0.013, 14.478], [4.814, 3.551, 18.24], [2.015, 0.414, 14.836], [4.251, 8.992, 16.128], [7.729, 5.33, 16.891], [7.835, 8.506, 14.862], [3.697, 3.32, 19.203]]}, "structure_after_r2SCAN": {"cell_angstrom": [10.5, 10.5, 29.0], "elements": "Si O O Si O O O O O O O O O O Si O O O O Si O Si O Si O O O Si O O Si O Si Si O O O O O Si O O Si Si Si Si Si O O O O O O Si Si O O O Si Si Si Si O O O O O O Si Si O O O O O Hf O O Hf Hf O O O Hf Hf O Hf O Hf O O Hf O O O O O O O O O O Hf Hf O Hf O Hf Hf Hf O O Hf O O O O O O O O Hf O O O O O O Hf O O Hf O Hf Hf O Hf O Hf Hf Hf O O O Sn O O O O B O O O O O O Sn B B O O O B B B", "tags": "011000001100101101111111010100100110011011101011111001101100001100000110122221121212221222111222221221211121111121112211121121211222111122212122111111111111111111111", "positions_angstrom": [[5.218, 5.362, 8.038], [1.914, 6.268, 10.859], [8.625, 4.959, 12.69], [4.324, 3.213, 6.149], [1.137, 1.319, 5.965], [6.629, 0.207, 6.168], [0.399, 10.289, 8.119], [4.559, 6.758, 7.479], [0.442, 4.277, 9.577], [1.544, 3.112, 13.006], [2.836, 3.386, 5.507], [2.194, 7.564, 6.695], [0.933, 8.564, 10.069], [7.838, 1.337, 8.285], [0.992, 2.796, 9.26], [9.92, 6.57, 9.957], [4.456, 1.588, 6.278], [9.085, 9.775, 9.592], [6.615, 9.055, 14.79], [7.271, 2.06, 12.031], [5.31, 5.581, 9.605], [4.655, 9.546, 9.428], [4.212, 10.258, 10.793], [7.639, 4.88, 11.395], [0.028, 6.51, 5.547], [8.678, 9.017, 16.015], [10.154, 7.907, 7.7], [0.61, 7.191, 10.857], [5.563, 3.87, 5.273], [4.366, 4.037, 7.572], [2.662, 2.867, 11.843], [4.326, 9.26, 6.326], [7.028, 4.199, 5.975], [9.652, 5.155, 9.204], [0.068, 7.518, 12.31], [3.38, 8.829, 8.691], [7.637, 2.713, 6.183], [5.667, 8.298, 9.868], [3.604, 1.693, 12.408], [1.472, 2.885, 6.244], [4.344, 6.818, 11.659], [8.643, 8.583, 13.698], [5.222, 9.839, 14.865], [0.607, 7.782, 6.377], [3.08, 5.848, 11.883], [0.201, 0.11, 6.498], [10.244, 8.266, 13.675], [6.911, 6.344, 11.366], [6.082, 0.99, 12.203], [6.7, 3.55, 11.606], [4.475, 9.808, 13.411], [1.792, 2.91, 7.835], [9.182, 0.542, 6.186], [5.577, 6.842, 10.609], [8.854, 0.925, 9.506], [9.522, 5.233, 7.596], [8.224, 1.422, 10.899], [2.039, 2.407, 10.43], [10.381, 8.952, 8.932], [7.81, 1.194, 6.683], [5.103, 0.162, 6.719], [3.623, 8.076, 7.266], [10.197, 1.838, 9.31], [8.33, 4.604, 9.943], [5.194, 0.178, 8.327], [0.514, 9.245, 5.662], [6.644, 5.122, 7.27], [0.252, 3.848, 5.771], [9.777, 5.136, 6.009], [4.585, 0.427, 12.215], [3.45, 4.286, 11.699], [8.309, 4.967, 5.287], [10.264, 2.465, 19.508], [5.502, 9.012, 21.818], [5.503, 6.293, 21.634], [2.005, 7.548, 23.215], [2.004, 6.294, 21.634], [4.033, 10.136, 19.708], [1.987, 6.021, 19.31], [5.5, 2.292, 23.207], [0.252, 5.208, 20.002], [3.75, 0.999, 23.572], [7.311, 5.27, 19.959], [7.251, 10.13, 22.104], [0.252, 4.885, 22.121], [1.999, 3.767, 21.825], [3.18, 0.682, 16.484], [7.248, 3.44, 23.641], [8.999, 2.292, 23.209], [9.002, 3.771, 21.828], [2.142, 9.475, 17.258], [10.42, 5.843, 16.096], [7.185, 10.471, 20.03], [7.251, 8.694, 23.637], [1.995, 1.044, 21.62], [9.006, 6.298, 21.64], [8.998, 1.045, 21.62], [2.004, 9.014, 21.817], [3.734, 2.535, 19.819], [0.249, 3.439, 23.643], [5.5, 1.041, 21.619], [1.856, 5.11, 15.477], [3.752, 4.882, 22.114], [1.614, 1.862, 19.606], [3.066, 2.809, 15.914], [5.443, 1.066, 19.552], [3.753, 8.696, 23.636], [3.651, 4.594, 16.675], [6.464, 1.908, 16.586], [1.246, 2.765, 14.862], [8.91, 5.496, 17.616], [6.574, 5.959, 17.312], [5.502, 7.546, 23.216], [3.827, 5.024, 20.028], [2.425, 6.101, 13.355], [1.861, 1.388, 17.796], [7.248, 0.998, 23.576], [3.755, 6.251, 23.588], [0.416, 10.426, 19.903], [8.255, 5.82, 15.484], [4.832, 1.189, 17.651], [3.753, 10.131, 22.1], [7.212, 2.001, 18.575], [0.134, 7.308, 14.904], [7.253, 6.251, 23.594], [4.092, 5.544, 14.984], [9.003, 9.017, 21.826], [2.205, 8.03, 19.395], [8.857, 1.06, 19.412], [5.502, 3.766, 21.822], [0.26, 6.252, 23.597], [1.998, 2.292, 23.208], [5.487, 7.867, 19.03], [5.588, 5.956, 19.094], [0.571, 8.965, 18.482], [10.075, 3.916, 15.281], [0.254, 10.132, 22.102], [0.247, 0.998, 23.577], [9.005, 7.549, 23.222], [3.82, 8.535, 18.197], [7.251, 4.885, 22.119], [2.429, 4.052, 18.447], [3.75, 3.44, 23.637], [0.257, 8.695, 23.636], [8.243, 3.985, 14.363], [0.837, 6.617, 17.703], [7.942, 0.739, 16.225], [8.034, 2.247, 13.442], [6.812, 3.576, 15.678], [8.698, 10.22, 16.658], [9.529, 7.966, 19.207], [0.627, 9.606, 13.799], [5.264, 0.93, 15.215], [10.416, 1.231, 14.76], [3.64, 6.43, 17.835], [9.491, 10.368, 17.782], [9.056, 6.129, 19.532], [2.82, 5.649, 14.548], [0.82, 0.278, 14.436], [4.867, 3.986, 18.195], [2.119, 0.703, 14.76], [4.375, 9.302, 16.186], [7.776, 5.733, 16.791], [7.953, 8.888, 14.815], [3.739, 3.78, 19.144]]}, "run_times": ["melt and quench of 2 cells with the learned potential PET-MAD, 64 runs (165 atoms): 3,891 to 7,274 s each on 4 vCPUs (AMD EPYC).", "r²SCAN relaxation, 127 runs (165 atoms): 132 to 909 s each on 16 vCPUs (AMD EPYC, Intel Xeon).", "HSE06 single point, 4 runs (165 atoms): 714 to 772 s each on 16 vCPUs (Intel Xeon)."]}